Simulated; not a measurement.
{"series": "Knocking Ge, kicked with any ligands of its own, off Si₀.₅Ge₀.₅(100)-(2×1), with one H on each dimer atom, along the normal, after a modification (added HCl)", "what_changes": "the coverage, and with it the site", "about": "These values are gathered from the members' own records, and the series may have further members that aren't given here. A pair of members is compared in the methods that have both. The methods disagree on it if two put it in opposite orders, each by more than any stated margin, and it's otherwise too close to tell if one is within that margin. Signs are counted likewise. A percentage is null where the mean size is within the margin. Agreement between methods doesn't show that they're right.", "quantities": [{"quantity": "the least kick that takes it off, in eV", "methods_and_checks": ["Molecular dynamics in r²SCAN in VASP, on few k-points, with each threshold found to within 3%. Where surfaces are compared, each has one site, chosen for its few bonds to the host, and beside a foreign atom if any is. It needn't be the easiest site. A group's atoms all get the same velocity, and the threshold for a recoil of just one of them could be quite different. A sample was searched again in other functionals. Three thresholds in r²SCAN were checked against electron-beam damage. A threshold's largest part is the energy to free an atom, which was checked by 24 elements' cohesive energies, without zero-point or spin–orbit terms. In r²SCAN those are a mean of 0.36 eV (6%) off, and the differences between elements 0.51 eV (25%), of which 94% have the right sign. The three thresholds meet the marks that were set beforehand, and those differences miss theirs, of 20%. Neither check has a surface of this sort, so it's unchecked."], "members": [{"member": "none: GeH from atom 51, with 3 bonds to Ge and Si", "note": "After a weaker kick it comes back while moving fast sideways, and might then bounce off.", "r²SCAN": 8.51}, {"member": "1 in the cell, or 0.8 per nm²: GeH₂ from atom 69, with 2 bonds to Ge and Si", "r²SCAN": 5.28}, {"member": "2 in the cell, or 1.6 per nm²: GeH₂ from atom 71, with 2 bonds to Ge and Si", "r²SCAN": 5.63}, {"member": "3 in the cell, or 2.4 per nm²: GeH₂ from atom 77, with 2 bonds to Ge", "r²SCAN": 5.04}, {"member": "4 in the cell, or 3.3 per nm²: GeH₂ from atom 63, with 2 bonds to Ge", "r²SCAN": 5.0}, {"member": "6 in the cell, or 4.9 per nm²: GeH₂ from atom 69, with 2 bonds to Ge and Si", "r²SCAN": 5.68}]}, {"quantity": "the frozen removal energy, in eV", "methods_and_checks": ["In VASP, on few k-points. The energy to take the kicked atoms far away with every atom frozen, theirs and the slab's, as single points on the r²SCAN structure. The slab and the free atoms are each neutral, and each the lowest that a few starting spins led to. The other methods start from r²SCAN's electronic states, and only rVV10 has long-range dispersion. Nothing relaxes, so it's more than a desorption energy. It can't be measured."], "members": [{"member": "none: GeH from atom 51, with 3 bonds to Ge and Si", "r²SCAN": 6.03, "r²SCAN+rVV10": 6.19, "PBEsol": 6.09, "RPBE": 5.15, "HSE06": 6.12}, {"member": "1 in the cell, or 0.8 per nm²: GeH₂ from atom 69, with 2 bonds to Ge and Si", "r²SCAN": 4.35, "r²SCAN+rVV10": 4.55, "PBEsol": 4.35, "RPBE": 3.51, "HSE06": 4.34}, {"member": "2 in the cell, or 1.6 per nm²: GeH₂ from atom 71, with 2 bonds to Ge and Si", "r²SCAN": 4.37, "r²SCAN+rVV10": 4.58, "PBEsol": 4.39, "RPBE": 3.52, "HSE06": 4.35}, {"member": "3 in the cell, or 2.4 per nm²: GeH₂ from atom 77, with 2 bonds to Ge", "r²SCAN": 4.25, "r²SCAN+rVV10": 4.46, "PBEsol": 4.23, "RPBE": 3.35, "HSE06": 4.22}, {"member": "4 in the cell, or 3.3 per nm²: GeH₂ from atom 63, with 2 bonds to Ge", "r²SCAN": 4.26, "r²SCAN+rVV10": 4.48, "PBEsol": 4.23, "RPBE": 3.33, "HSE06": 4.23}, {"member": "6 in the cell, or 4.9 per nm²: GeH₂ from atom 69, with 2 bonds to Ge and Si", "r²SCAN": 4.41, "r²SCAN+rVV10": 4.64, "PBEsol": 4.38, "RPBE": 3.5, "HSE06": 4.36}], "agreement": {"margin": 0.1, "all methods": {"on_each_member's_sign": {"agree": 6, "disagree": 0}, "on_each_pair's_order": {"agree": 8, "disagree": 0, "too_close_to_tell": 7}}, "r²SCAN+rVV10 against r²SCAN": {"on_each_member's_sign": {"agree": 6, "disagree": 0}, "on_each_pair's_order": {"agree": 8, "disagree": 0, "too_close_to_tell": 7}, "mean_difference": 0.205, "mean_absolute_difference_as_percent_of_the_mean_size": 4.4, "mean_absolute_difference_in_changes_between_members_as_percent_of_their_mean_size": 4.4}, "PBEsol against r²SCAN": {"on_each_member's_sign": {"agree": 6, "disagree": 0}, "on_each_pair's_order": {"agree": 9, "disagree": 0, "too_close_to_tell": 6}, "mean_difference": 0.0, "mean_absolute_difference_as_percent_of_the_mean_size": 0.6, "mean_absolute_difference_in_changes_between_members_as_percent_of_their_mean_size": 6.6}, "RPBE against r²SCAN": {"on_each_member's_sign": {"agree": 6, "disagree": 0}, "on_each_pair's_order": {"agree": 9, "disagree": 0, "too_close_to_tell": 6}, "mean_difference": -0.885, "mean_absolute_difference_as_percent_of_the_mean_size": 19.2, "mean_absolute_difference_in_changes_between_members_as_percent_of_their_mean_size": 6.9}, "HSE06 against r²SCAN": {"on_each_member's_sign": {"agree": 6, "disagree": 0}, "on_each_pair's_order": {"agree": 9, "disagree": 0, "too_close_to_tell": 6}, "mean_difference": -0.00833, "mean_absolute_difference_as_percent_of_the_mean_size": 0.8, "mean_absolute_difference_in_changes_between_members_as_percent_of_their_mean_size": 8.2}}}]}